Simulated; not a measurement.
{"fragment": "W(CH3NCH2)(N(CH3)2)", "formula": "WC4H11N2", "face": "tetragonal WSi₂(112)", "about": "Part of a network of reactions for the thermal atomic layer deposition of WSi2 on itself. The slab was cut from the crystal at rev-vdW-DF2's lattice (a = 3.226, c = 7.858 Å), and is 8.4 Å thick, with its lowest 57% of atoms held and Si outermost. In rev-vdW-DF2 it had the lowest surface energy of 19 endings of 9 low-index faces that aren't polar, each in its smallest cell, at chemical potentials midway between those of the film's equilibria with its two neighbouring solids. In rev-vdW-DF2's tests of this slab with Cl, CO and an adatom, a finer k-mesh than the energies' moved an energy of adsorption by up to 0.005 eV (0.3%), a wider cell (where the site was the same) by 0.04 eV (2.4%), and more held layers by 0.09 eV (5.5%), where the percentages are of those energies' mean size. Its outer atoms shift off their symmetric places, in patterns that lie within 0.02 eV a cell of one another. The film is taken to be this form of the crystal, though it may grow in another, or be amorphous.", "method": "Plane-wave PAW DFT. rev-vdW-DF2 made the structures and vibrations, from starts that learned potentials proposed, and r²SCAN+rVV10, optB88-vdW and RPBE are single points on those structures. optB88-vdW is close kin to rev-vdW-DF2, so their agreement shows little, and RPBE has no dispersion, so it binds large fragments too weakly. A star marks what is adsorbed. Each fragment is alone in its cell on a clean face, where a film that grows is crowded and rough. Energies are electronic, with no zero-point energy unless they say so. The slab is W24Si60, with its lowest 48 atoms held, in a cell of 1.24 nm² by 25 Å, with a dipole correction. Its k-mesh is 2×2 shifted for structures and 3×3 for energies, which are extrapolated from a Gaussian smearing of 0.2 eV. Each energy had a search for lower electronic states. rev-vdW-DF2's also tested for a magnet, and the other methods have spin only where it found one. Free molecules and solids were relaxed in rev-vdW-DF2 too, in cells and meshes of their own, and each method has one cutoff for them and the slab. Atoms count as bonded within 1.22 times the sum of their covalent radii plus 0.1 Å, and hollows of different stacking aren't told apart. Wavenumbers are with the slab held still, so by the reduced mass the stretch of a bond to one of its atoms is too low, by up to about half where that atom is much the lighter.", "search": "The learned potential PET-MAD relaxed 112 starts, which were made by docking it at random sites. It then tried 96 changes to the lowest. Another learned potential relaxed 144 more starts. DFT relaxed 4 of the proposed structures.", "known_errors": ["Against 9 binding energies of H, O and small molecules on Ru, Rh and Ir, derived from measurements, the mean absolute error was 0.33 eV (29% of the mean size) in rev-vdW-DF2, 0.49 (43%) in r²SCAN+rVV10, 0.33 (29%) in optB88-vdW and 0.29 (25%) in RPBE. In rev-vdW-DF2, all of them were too strong. RPBE's error is mostly that of NH₃ and two alkanes, which it binds too weakly or not at all. In rev-vdW-DF2, 7 differences between them of over 0.2 eV (0.61 on average) were 25% off, and 100% had the right sign. So rev-vdW-DF2 missed our pass mark (0.2 eV and 25%, with differences under 50% off and 85% right in sign). Trends between faces are barely tested. No measured case had a halogen, a precursor or a large ligand, or was on Mo or a compound.", "In all 26 whole reactions that were checked against tabulated enthalpies (of metal halides, carbonyls and RuO₄), all four methods put the way from the gaseous precursor to the film too far uphill, by a mean 1.6 to 1.9 eV a molecule (47% to 57% of the mean size). Their spread doesn't show this error, and how it's shared among the steps is unknown.", "A random 75 early fragments were searched again, about three times as hard and from another seed. In rev-vdW-DF2 that found a state over 0.1 eV lower (3% of a mean formation energy) in 6 of them, by at most 0.8 eV. The larger ones among them had had about 50 to 65 starts on PET-MAD, where later ones have 112."], "first_starts_that_became_something_else_on_PET-MAD": {"W(N(CH3)2)* + CH3NCH2*": 2, "W(CH3NCH2)* + N(CH3)2*": 1}, "formation_energy_eV": {"reaction": "W(solid) + 4 CH4(g) + 2 NH3(g) → W(CH3NCH2)(N(CH3)2)* + 5.5 H2(g)", "rev-vdW-DF2": 2.26, "r²SCAN+rVV10": 2.58, "optB88-vdW": 2.13, "RPBE": 4.21, "range": "2.08 eV, 74% of their mean size (0.45 eV without RPBE)", "signs": "agree"}, "in_rev-vdW-DF2": {"bonded": "W to 5 Si and 2 W; C to 1 Si; N to 1 Si", "bonds_to_the_slab_Å": {"W1–Si(s)": [2.5, 2.53, 2.55, 2.64, 2.74], "W1–W(s)": [3.08, 3.31], "C2–Si(s)": [1.93], "N14–Si(s)": [1.86]}, "own_bonds_Å": {"W1–N5": 1.98, "C2–N5": 1.46, "N5–C6": 1.45, "W1–N14": 2.25, "C10–N14": 1.48, "N14–C15": 1.48}, "bader_charge_e": -0.93, "bader_charges_e": {"W1": 0.73, "C2": -0.29, "N5": -1.06, "C6": 0.33, "C10": 0.28, "N14": -1.36, "C15": 0.3}, "work_function_eV": {"clean": 4.63, "with_it": 3.57}, "d_band_centre_of_the_bonded_atoms_when_clean_eV": -0.31, "largest_move_of_a_slab_atom_Å": 0.49, "poses_and_their_eV_above_it_on_the_structures_mesh": [["W to 5 Si and 2 W; C to 1 Si; N to 1 Si", 0.0], ["W to 5 Si and 2 W; C to 1 Si; N to 1 Si", 0.39], ["W to 5 Si and 2 W; N to 1 Si", 0.4], ["W to 5 Si and 2 W; C to 1 Si; N to 1 Si (×2)", 0.51]], "structure_Å": "W1 0.00 0.00 0.71; C2 1.16 -2.33 2.08; H3 2.20 -2.55 2.40; H4 0.47 -2.99 2.63; N5 0.83 -0.92 2.25; C6 1.38 -0.27 3.43; H7 1.13 0.80 3.44; H8 2.48 -0.37 3.45; H9 0.98 -0.73 4.36; C10 -1.72 1.88 2.56; H11 -1.22 2.65 1.97; H12 -1.12 1.66 3.46; H13 -2.71 2.26 2.89; N14 -1.89 0.65 1.75; C15 -2.57 -0.39 2.56; H16 -3.54 -0.01 2.93; H17 -2.76 -1.28 1.94; H18 -1.93 -0.67 3.41; Si(s) 0.11 -0.10 -1.82; W(s) 2.56 -0.88 -1.21; W(s) -0.69 2.33 -1.19; Si(s) -1.48 -1.68 -0.51; Si(s) 1.68 1.49 -0.39; Si(s) 0.95 -2.40 0.16; Si(s) -2.47 0.95 0.01"}, "run_times": ["a search for a fragment's poses with the learned potential PET-MAD (102 atoms): 964 s on 16 vCPUs (AMD EPYC).", "relaxations with a learned potential, and not DFT (102 atoms): 38 s on one shared H100.", "rev-vdW-DF2 relaxation of a slab, 5 runs (84 to 102 atoms): 26 to 360 s each on 16 vCPUs (AMD EPYC, Intel Xeon).", "rev-vdW-DF2 single point on a slab, with a search for lower electronic states, 3 runs (84 to 102 atoms): 16 to 342 s each on 16 vCPUs (AMD EPYC, Intel Xeon).", "r²SCAN+rVV10 single point on a slab, with a search for lower electronic states, 2 runs (84 to 102 atoms): 82 to 495 s each on 16 vCPUs (AMD EPYC, Intel Xeon).", "optB88-vdW single point on a slab, with a search for lower electronic states, 2 runs (84 to 102 atoms): 29 to 107 s each on 16 vCPUs (AMD EPYC, Intel Xeon).", "RPBE single point on a slab, with a search for lower electronic states, 2 runs (84 to 102 atoms): 19 to 46 s each on 16 vCPUs (AMD EPYC, Intel Xeon).", "rev-vdW-DF2 force constants of an adsorbate by finite differences in the DFT code, 3 runs (102 atoms): 721 to 1,240 s each on 16 vCPUs (Intel Xeon)."]}